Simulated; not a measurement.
{"formula": "FeCoRh4", "space_group": "P4/mmm", "property": "Bader charges", "method": {"name": "r²SCAN, with Bader's analysis of the density", "program": "our DFT code", "known_error": "In our tests on over 100 crystals, our DFT code's and VASP's mean charges of an element differed by 0.01 e in the median, and by about 0.3 e at most, in perchlorates, where our DFT code's match a calculation with all the electrons."}, "notes": ["Sites are numbered by element in the order of the structure's list, and are given only where an element's atoms differ by 0.05 e or more.", "A Bader charge is not an oxidation state: in a salt it's usually smaller, and in an alloy it also counts how the atoms share the space.", "Our own script averages the atoms' charges, and gives any maximum of the density on a bond between two like atoms of a non-metal or metalloid to those atoms.", "Electrons between the atoms, as in an electride, count as an atom's unless the density has a maximum there.", "The remaining notes are on the crystal's structure and ground state.", "r²SCAN puts the magnetic metals Cr, Fe and Co too low in energy beside many of their compounds, so one that has been made can seem unstable, most of all where that element is among its competing phases.", "r²SCAN can give a metal moments that are too large, or that the real one lacks, and can choose the wrong order."], "caution": "The crystal's structure or ground state is in some doubt; see the notes after the results.", "values": {"mean_charges_e": {"Fe": 0.62, "Co": 0.39, "Rh": -0.25}, "charges_of_unlike_sites_e": {"Rh1": -0.2, "Rh2": -0.31}, "mean_basin_volumes_Å3": {"Fe": 10.0, "Co": 10.3, "Rh": 14.7}}, "structure": {"cell": {"a": 2.701, "c": 10.809}, "sites": [["Fe", "1a", 0, 0, 0], ["Co", "1d", 0.5, 0.5, 0.5], ["Rh", "2g", 0, 0, 0.3406], ["Rh", "2h", 0.5, 0.5, 0.1608]], "relaxed_in": "r²SCAN", "starting_structure": "a calculated one from the Alexandria database"}, "ground_state": {"method": "r²SCAN", "program": "our DFT code", "energy_above_hull_meV_per_atom": 74, "magnetic_order": "antiferromagnetic"}, "notes_on_the_results": {"notes": ["The remaining notes are on the crystal's structure and ground state.", "The ground state leaves out spin–orbit coupling, which is strong on Rh, and can change or remove the moments, and with them the order and any gap."]}, "run_times": {"this_property": ["Our DFT code, r²SCAN single point with Bader charges (24 atoms, 324 k-points, spin-polarised): 2.2 min on 16 vCPUs (Intel Xeon)."]}}